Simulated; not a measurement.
{"formula": "ZrPtZn2", "space_group": "Cmcm", "property": "optical response and colour of a metal", "method": {"name": "r²SCAN", "program": "dft", "known_error": "In our tests on 21 metals, its reflectance near 633 nm missed the measured one by 4 percentage points in the median, but by 19 to 28 in copper, TiN and AuAl₂, and in an earlier test by 38 in VN."}, "notes": ["The spectrum is that of independent particles, without local fields or spin–orbit coupling. The free electrons' damping isn't calculated, but taken as 0.1 eV. The transitions between bands are smeared by 0.1 eV, and their lifetimes, which would smooth peaks and dips, are left out.", "A reflectance is a flat surface's at normal incidence, and the colour is that of its mirror reflection in daylight. They and ε are means over polarisations. The film is free-standing and has that mean ε, and the sunlight is AM1.5G. The sphere is far smaller than the wavelength, and a value for a range is a mean over photon energy.", "The lowest plasmon is taken as the first energy at which ε₁ rises through zero with an ε₂ under 2, or under 5 if that zero is sharp. The strongest peak of energy loss can lie far higher. Over 8 eV ε₁ often grazes zero, so the plasmon can be many eV wide, and another zero could have counted. Its energy hasn't been tested against measurement."], "structure": {"cell": {"a": 4.293, "b": 9.375, "c": 6.576}, "sites": [["Zr", "4c", 0, 0.0853, 0.25], ["Pt", "4c", 0, 0.7908, 0.25], ["Zn", "8f", 0, 0.3753, 0.0569]], "relaxed_in": "r²SCAN", "starting_structure": "a guess, made by putting other elements into a known structure and scaling its cell"}, "values": {"unscreened_plasma_energy_of_free_electrons_eV": 4.06, "least_unscreened_plasma_energy_over_polarisations_eV": 3.73, "polarisation_of_plasmon_and_onset": "along b", "lowest_plasmon_eV": 14.86, "interband_onset_eV": null, "reflectance_percent": {"450 nm": 51, "550 nm": 55, "633 nm": 54, "650 nm": 54}, "permittivity_at_633_nm": {"ε1": -1.5, "ε2": 19}, "interband_ε2": {"0.5 eV": 82, "0.75 eV": 49, "1 eV": 36, "1.25 eV": 28, "1.5 eV": 23, "2 eV": 18, "3 eV": 13, "5 eV": 8.5}, "plasmonic_quality_−ε1/ε2_at_633_nm": 0.08, "colour_CIELAB": {"L*": 79, "a*": -3, "b*": 2, "C*": 4}, "sunlight_absorbed_by_an_opaque_piece_percent": 39, "daylight_through_a_10_nm_film_percent": 23, "width_of_hyperbolic_range_eV": 0.0, "absorption_of_a_small_sphere_in_water_um2_per_um3": {"400 to 700 nm": 16, "700 to 1350 nm": 5.6}, "mean_interband_ε2_from_800_to_2500_nm": 40}, "ground_state": {"method": "r²SCAN", "program": "dft", "energy_above_hull_meV_per_atom": 64, "magnetic_order": "none"}, "notes_on_the_results": {"notes": ["The free electrons' plasma energy is 4.06 eV (4.2 along a, 4.2 along b and 3.7 along c). The plasmon is given for light polarised along b, where the crystal conducts best. That polarisation's ε₁ first rises through zero at 1.01 eV, but with an ε₂ of 39 that is too damped to count as a plasmon. The lowest zero that is sharp, or has little loss, is the plasmon at 14.86 eV.", "Up to 8 eV, the mean ε₂ of the transitions between bands has a local peak of 9.6 at 5.6 eV. For light polarised along b, the ε₂ of the transitions between bands is already over 1 at 0.3 eV, the lowest energy that is looked at, so no onset is given. A clear window, in which it stays under 1 just above the plasmon, is looked for only where the plasmon lies under 5 eV.", "At 633 nm, by axis, ε is −3.4 + 17i along a, −4.2 + 25i along b and 3.0 + 14i along c. Depending on the polarisation, it reflects 56% along a, 61% along b and 45% along c, a contrast of 16 points.", "The absorption of a small sphere of it in water has no strong, clear peak between 0.5 and 5 eV, but rises to 50 μm² per μm³ by 5 eV. The sphere's plasmon needs ε₁ near −3.5 and a small ε₂.", "From 1.82 eV to 2.93 eV, ε₁ is negative for one polarisation and positive for another, and that is the widest of several such stretches. But to count as hyperbolic it has to be larger in size than ε₂ in both, and no such range is 0.05 eV wide. Within that stretch it comes nearest at 2.04 eV, where ε is −3.9 + 16i along a, −2.1 + 24i along b and 4.2 + 15i along c."]}, "run_times": {"this_property": ["r²SCAN single point with independent-particle optics (8 atoms, 480 k-points, 240-point k-mesh for the optics, 116 bands, k·p interpolation between the k-points): 2.4 min on 4 vCPUs (Intel Xeon)."]}}